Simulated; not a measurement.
{"formula": "Cs2TeI6", "space_group": "Fm-3m", "property": "relaxed structure and ground state", "method": {"name": "optB88-vdW", "program": "VASP 6.6.1", "in_general": "The crystal is relaxed with density functional theory in VASP, a plane-wave PAW code, using optB88-vdW, a nonlocal van der Waals functional, with spin. DFT starts from a learned potential's guess (PET-MAD or PET-OMat) where that lies near the starting structure, and from the starting structure too where the guess goes far. A few collinear magnetic orders are tried wherever a moment survives, and the relaxation keeps the starting symmetry unless such an order lowers it. All this is at 0 K, for perfectly ordered crystals, without zero-point energy, spin–orbit coupling or a Hubbard U. VASP gives the energies, forces and stresses, and our own optimiser moves the atoms and the cell, with the stress corrected for the finite cutoff.", "caveats": ["Spin–orbit coupling, which is left out, may narrow this gap. In our tests on 207 iodides, pooled over methods from PBE and r²SCAN to hybrids and G₀W₀, it took 0.2 eV off the gap in the median, and up to 0.5."]}, "values": {"volume_Å3_per_atom": 44.85, "density_g_per_cm3": 4.75, "formation_energy_eV_per_atom": -0.879, "band_gap_eV": 1.09, "least_direct_gap_eV": 1.44, "magnetic_order": "none"}, "structure": {"cell": {"a": 11.732}, "sites": [["Cs", "8c", 0.25, 0.25, 0.25], ["Te", "4a", 0, 0, 0], ["I", "24e", 0.2537, 0, 0]], "relaxed_in": "optB88-vdW", "starting_structure": "a calculated one from the Materials Project", "before_relaxation": {"space_group": "Fm-3m", "cell": {"a": 11.865}, "sites": [["Cs", "8c", 0.25, 0.25, 0.25], ["Te", "4a", 0, 0, 0], ["I", "24e", 0.2493, 0, 0]]}}, "measured": ["Measured at an unlisted temperature: a = 11.700 Å (Manojlovic, Bulletin of the Institute of Nuclear Sciences Boris Kidrich 6, 149, 1956; COD 1534979). The relaxed volume is 0.8% larger. Only the cell is compared, since that entry's coordinates are uncertain."], "notes_on_the_results": {"notes": ["Relaxed Cs₂TeI₆: space group Fm-3m, 9 atoms in the primitive cell, 44.85 Å³ per atom, 4.75 g/cm³", "Neighbours: Cs has 12 I at 4.15 Å [CsI₁₂ cuboctahedron]. Te has 6 I at 2.98 Å [TeI₆ octahedron]. I has 1 Te at 2.98 Å and 4 Cs at 4.15 Å.", "Formation energy: −0.879 eV per atom, from bcc Cs (space group Im-3m), trigonal Te (space group P3_121) and solid I₂ (space group Cmce).", "Magnetism: no moments survive from a start with parallel spins.", "Band gap (optB88-vdW): 1.09 eV, indirect, from Γ to L. The least direct gap is 1.44 eV, at L. Spin–orbit coupling, which is left out, may narrow this gap. In our tests on 207 iodides, pooled over methods from PBE and r²SCAN to hybrids and G₀W₀, it took 0.2 eV off the gap in the median, and up to 0.5."]}, "run_times": {"this_calculation": ["VASP, optB88-vdW single point (9 atoms, 16 k-points, spin-polarised, light settings): 32 s on 16 vCPUs (AMD EPYC).", "The learned potential PET-OMat, finite-difference Hessian to precondition DFT's relaxation, 2 runs (9 atoms): 10 to 11 s each on 4 vCPUs (Intel Xeon).", "VASP, optB88-vdW relaxation, 2 runs (9 atoms): 2.7 min (4×4×4 k-mesh, 3 steps) and 3.1 min (16 k-points, 5 steps) on 16 vCPUs (AMD EPYC).", "VASP, optB88-vdW single point with band energies (9 atoms, 3×3×3 k-mesh, bands at 35 k-points): 91 s on 16 vCPUs (AMD EPYC).", "Together these used 2.1 vCPU-hours."]}}